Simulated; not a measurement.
{"step": "Hf(NH3)F4* → Hf(NH2)(HF)F3*", "face": "HfN(100)", "about": "Part of a network of reactions for the thermal atomic layer deposition of HfN on itself. The slab was cut from the crystal at rev-vdW-DF2's lattice (a = 4.529 Å), and is 6.9 Å thick, with its lowest 50% of atoms held and Hf and N outermost. In rev-vdW-DF2 it had the lowest surface energy of 6 endings with the film's own formula, of 6 low-index faces that aren't polar, each in its smallest cell. In rev-vdW-DF2's tests of this slab with Cl, CO and an adatom, a finer k-mesh than the energies' moved an energy of adsorption by up to 0.02 eV (1.1%), a wider cell (where the site was the same) by 0.01 eV (0.6%), and more held layers by 0.07 eV (3.0%), where the percentages are of those energies' mean size. Its low work function can bring the program's warning of density in the vacuum, but 7.5 Å more vacuum moved the energies of NH₃, NH₂ and Br by at most 0.001 eV (0.1% of their binding). Vibrations are taken on a rigid slab, so by the reduced mass the stretch of a bond to one of its N, other than H's, can be a quarter or more too low.", "method": "Plane-wave PAW DFT in our DFT code. rev-vdW-DF2 made the structures and vibrations, from starts that learned potentials proposed, and r²SCAN+rVV10, optB88-vdW and RPBE are single points on those structures. optB88-vdW is close kin to rev-vdW-DF2, so their agreement shows little, and RPBE has no dispersion, so it binds large fragments too weakly. A star marks what is adsorbed. Each fragment is alone in its cell on a clean face, where a film that grows is crowded and rough. Energies are electronic, with no zero-point energy unless they say so. The slab is Hf40N40, with its lowest 40 atoms held, in a cell of 1.03 nm² by 25 Å, with a dipole correction. Its k-mesh is 2×2 shifted for structures and 3×3 for energies, which are extrapolated from a Gaussian smearing of 0.2 eV. Each energy had a search for lower electronic states. rev-vdW-DF2's also tested for a magnet, and the other methods have spin only where it found one. Wavenumbers are with the slab held still, so by the reduced mass the stretch of a bond to one of its atoms is too low, by up to about half where that atom is much the lighter. Reactants and products are each at their lowest found, and apart, from runs that aren't among those timed here. Atoms count as bonded within 1.22 times the sum of their covalent radii plus 0.1 Å, and hollows of different stacking aren't told apart.", "search": "The learned potential PET-MAD began 18 scans and 40 guesses with the bonds half made, and refined the lowest, which it also tried at 24 other places. Another learned potential climbed from 32 copies of the lowest tops. DFT tried 2 of the lowest paths, and a lower one may exist. Moves between sites and conformers are taken to be faster than the step. One calculator jumped between all these structures, which is the likely cause of any warning on its trajectory's energy.", "known_errors": ["Against 15 barriers of small molecules on Ru, Rh, Ir and NiAl, derived from measurements (three are those of functionals that match molecular beams, one of them RPBE), the mean absolute error was 0.41 eV (46% of the mean size) in rev-vdW-DF2, 0.50 (55%) in r²SCAN+rVV10, 0.35 (39%) in optB88-vdW and 0.16 (18%) in RPBE. On average rev-vdW-DF2 put the 7 from the gas 0.56 eV (77%) too low, the 5 splittings on the surface 0.29 eV (31%) too low and the 3 recombinations 0.28 eV (22%) too high. In rev-vdW-DF2, 29 differences between them of over 0.2 eV (0.87 on average) were 58% off, and 86% had the right sign. So rev-vdW-DF2 missed our pass mark (0.2 eV and 25%, with differences under 50% off and 85% right in sign). RPBE met it. Trends between faces are barely tested. No measured case had a halogen, a precursor or a large ligand, or was on Mo or a silicide.", "In all 26 whole reactions that were checked against tabulated enthalpies (of metal halides, carbonyls and RuO₄), all four methods put the way from the gaseous precursor to the film too far uphill, by a mean 1.6 to 1.9 eV a molecule (47% to 57% of the mean size). Their spread doesn't show this error, and how it's shared among the steps is unknown.", "A random 162 steps were searched again on PET-MAD alone, about three times as hard and from another seed. In rev-vdW-DF2 its top was over 0.1 eV lower (about 14% of a typical barrier) in 24, and that much higher in 11. Only 10 of the lower ones were converged saddles that lead to the products, and those were at most 0.5 eV lower.", "As a test of the program alone, VASP made r²SCAN+rVV10 single points on the same structures for 1099 steps of smaller fragments without spin. Its barriers differed from our DFT code's by a mean 0.004 eV (0.6% of their mean size), and by at most 0.03."], "outcome": "The top is a saddle that was converged on DFT's forces, with a negative curvature along its mode. DFT relaxations from its two sides gave the structures before and after it. Those could stop at 0.05 eV/Å, so either may be a shelf and no true minimum.", "top_above_the_reactants_eV": {"rev-vdW-DF2": 1.52, "r²SCAN+rVV10": 1.6, "optB88-vdW": 1.56, "RPBE": 1.59, "range": "0.08 eV, 5% of their mean size (0.08 eV without RPBE)"}, "reaction_energy_eV": {"rev-vdW-DF2": 1.35, "r²SCAN+rVV10": 1.41, "optB88-vdW": 1.39, "RPBE": 1.46, "range": "0.11 eV, 8% of their mean size (0.06 eV without RPBE)", "signs": "agree"}, "rates": {"about": "By transition-state theory, at kT/h over the highest in free energy of the top and the two sides, with no tunnelling, diffusion or count of equivalent paths. Where two fragments meet, a constant is per site, and is to be multiplied by both coverages. The adsorbate's atoms vibrate harmonically on a rigid slab, with imaginary modes and those under 50 cm⁻¹ raised to that, which understates the entropy of what is loosely bound.", "°C": [200, 300, 400], "forward": {"rev-vdW-DF2_zero_point_change_to_the_top_eV": -0.1, "rev-vdW-DF2_prefactor_over_the_top_at_300_°C_per_s": "1.3e+12", "log10_rate_constant_per_s": {"rev-vdW-DF2": [-3.1, -0.4, 1.5], "r²SCAN+rVV10": [-3.9, -1.1, 1.0], "optB88-vdW": [-3.5, -0.8, 1.2], "RPBE": [-3.9, -1.0, 1.0], "range": [0.8, 0.7, 0.5], "range_without_RPBE": [0.8, 0.7, 0.5]}}, "backward": {"rev-vdW-DF2_zero_point_change_to_the_top_eV": -0.05, "rev-vdW-DF2_prefactor_over_the_top_at_300_°C_per_s": "1.5e+13", "log10_rate_constant_per_s": {"rev-vdW-DF2": [11.8, 12.1, 12.3], "r²SCAN+rVV10": [11.6, 11.9, 12.2], "optB88-vdW": [11.8, 12.1, 12.3], "RPBE": [12.2, 12.4, 12.6], "range": [0.6, 0.5, 0.4], "range_without_RPBE": [0.2, 0.2, 0.1]}}}, "in_rev-vdW-DF2": {"apart": {"Hf(NH3)F4*": "Hf to 4 Hf and 1 N; F to 1 Hf (×4)", "Hf(NH2)(HF)F3*": "Hf to 4 Hf and 1 N; F to 1 Hf (×3); N to 1 Hf"}, "along_the_path": {"before": {"eV_against_the_top_on_the_structures_mesh": -1.02, "parting_N6–H9_Å": 1.03, "forming_F3–H9_Å": 2.28, "bonded": "Hf to 4 Hf and 1 N; F to 1 Hf (×3)"}, "top": {"eV_against_the_top_on_the_structures_mesh": 0.0, "parting_N6–H9_Å": 3.06, "forming_F3–H9_Å": 0.94, "bonded": "Hf to 4 Hf and 1 N; F to 1 Hf (×3); N to 1 Hf"}, "after": {"eV_against_the_top_on_the_structures_mesh": -0.1, "parting_N6–H9_Å": 3.38, "forming_F3–H9_Å": 0.96, "bonded": "Hf to 4 Hf and 1 N; F to 1 Hf (×3); N to 1 Hf"}}, "at_the_top": {"bonds_to_the_slab_Å": {"Hf1–N(s)": [2.05], "Hf1–Hf(s)": [3.16, 3.17, 3.17, 3.18], "F2–Hf(s)": [2.28], "F4–Hf(s)": [2.25], "F5–Hf(s)": [2.27], "N6–Hf(s)": [2.35]}, "own_bonds_Å": {"Hf1–F2": 2.06, "Hf1–F3": 2.44, "Hf1–F4": 2.08, "Hf1–F5": 2.07, "Hf1–N6": 2.18, "N6–H7": 1.03, "N6–H8": 1.02, "F3–H9": 0.94}, "bader_charge_e": -0.66, "bader_charges_e": {"Hf1": 2.36, "F2": -0.78, "F3": -0.72, "F4": -0.78, "F5": -0.78, "N6": -1.33, "H7": 0.33, "H8": 0.34, "H9": 0.7}, "work_function_eV": {"clean": 2.87, "with_it": 2.42}, "d_band_centre_of_the_bonded_atoms_when_clean_eV": 1.44, "largest_move_of_a_slab_atom_Å": 0.12, "wavenumbers_cm-1": "163i 57 70 79 97 124 144 159 165 190 199 245 256 279 310 418 430 439 452 487 499 641 643 1478 3332 3414 3598", "structure_Å": "Hf1 0.00 0.00 2.08; F2 -1.82 0.95 2.19; F3 0.19 -0.23 4.49; F4 -0.92 -1.87 2.17; F5 1.87 -0.89 2.19; N6 1.00 1.92 2.31; H7 1.97 1.98 2.64; H8 0.49 2.71 2.71; H9 1.03 0.11 4.77; Hf(s) 1.06 2.11 -0.04; Hf(s) 2.11 -1.02 -0.07; Hf(s) -2.08 1.07 -0.07; Hf(s) -1.03 -2.07 -0.07; N(s) 0.01 0.02 0.03"}}, "run_times": ["a search for a fragment's poses with the learned potential PET-MAD (89 atoms): 747 s on 16 vCPUs (Intel Xeon).", "a search for a step's saddles with the learned potential PET-MAD (89 atoms): 2,272 s on 16 vCPUs (Intel Xeon).", "rev-vdW-DF2 search for a saddle and its ends in our DFT code, with the learned potential PET-MAD choosing the steps, 2 runs (89 atoms): 749 to 1,458 s each on 16 vCPUs (AMD EPYC, Intel Xeon).", "rev-vdW-DF2 relaxation of a slab in our DFT code (80 atoms): 41 s on 16 vCPUs (AMD EPYC).", "rev-vdW-DF2 single point on a slab in our DFT code, with a search for lower electronic states, 3 runs (80 to 89 atoms): 50 to 641 s each on 16 vCPUs (AMD EPYC, Intel Xeon).", "r²SCAN+rVV10 single point on a slab in our DFT code, with a search for lower electronic states, 2 runs (80 to 89 atoms): 185 to 422 s each on 16 vCPUs (AMD EPYC, Intel Xeon).", "optB88-vdW single point on a slab in our DFT code, with a search for lower electronic states, 2 runs (80 to 89 atoms): 68 to 129 s each on 16 vCPUs (AMD EPYC, Intel Xeon).", "RPBE single point on a slab in our DFT code, with a search for lower electronic states, 2 runs (80 to 89 atoms): 60 to 145 s each on 16 vCPUs (AMD EPYC).", "searches for saddles and their ends with a learned potential, and not DFT (89 atoms): 37 s on one shared H100.", "rev-vdW-DF2 force constants of an adsorbate by finite differences in our DFT code, 2 runs (89 atoms): 623 to 1,024 s each on 16 vCPUs (Intel Xeon)."]}